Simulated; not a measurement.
{"formula": "Li2Ca2Si5O13", "space_group": "P-1", "property": "electronic permittivity and Born charges", "method": {"name": "HSE06 perturbation theory, with the ions held, on the structure from r²SCAN", "program": "dft", "known_error": "In our tests of HSE06 on 19 crystals without moments, the electronic permittivity was typically 2% from the measured one, and at worst 35% too low."}, "notes": ["The indices and the reflectance, at normal incidence, hold well below the gap and above the vibrations, and the polarisability is by Clausius and Mossotti's relation. A single permittivity is a mean over directions, and the single index and the reflectance follow from the mean electronic permittivity. The principal indices are listed lowest first, and the birefringence is their spread.", "Tensors have x along a and y in the plane of a and b, and a Born tensor is that of the atom at its site's listed position, with a row for each direction of the field. An element's sites are numbered in the structure's order.", "The structure's stability wasn't tested in HSE06.", "The remaining notes are on the crystal's structure and ground state.", "The gap in r²SCAN is typically 20 to 30% too narrow, by our tests."], "structure": {"cell": {"a": 7.506, "b": 7.746, "c": 10.197, "alpha": 83.34, "beta": 68.76, "gamma": 75.87}, "sites": [["Li", "2i", 0.1641, 0.406, 0.248], ["Li", "2i", 0.1808, 0.0759, 0.3646], ["Ca", "2i", 0.0237, 0.1678, 0.105], ["Ca", "2i", 0.4504, 0.8558, 0.8925], ["Si", "2i", 0.1481, 0.2289, 0.7631], ["Si", "2i", 0.2167, 0.6909, 0.5392], ["Si", "2i", 0.2636, 0.7665, 0.2353], ["Si", "2i", 0.3162, 0.4504, 0.9087], ["Si", "2i", 0.3661, 0.2997, 0.4601], ["O", "2i", 0.0267, 0.7629, 0.6691], ["O", "2i", 0.0737, 0.6917, 0.2434], ["O", "2i", 0.1588, 0.059, 0.8682], ["O", "2i", 0.1975, 0.3958, 0.8161], ["O", "2i", 0.2194, 0.8229, 0.3979], ["O", "2i", 0.2198, 0.4961, 0.4935], ["O", "2i", 0.2534, 0.661, 0.9262], ["O", "2i", 0.2786, 0.3283, 0.0515], ["O", "2i", 0.2941, 0.1768, 0.6034], ["O", "2i", 0.2968, 0.9427, 0.1386], ["O", "2i", 0.3497, 0.2232, 0.3282], ["O", "2i", 0.413, 0.6847, 0.5698], ["O", "2i", 0.4478, 0.6, 0.1885]], "relaxed_in": "r²SCAN", "starting_structure": "a calculated one from the Materials Project"}, "values": {"electronic_permittivity": 2.51, "refractive_index": 1.59, "principal_refractive_indices": [1.577, 1.588, 1.59], "birefringence": 0.013, "reflectance_below_the_gap": 0.051, "electronic_polarisability_Å3_per_formula_unit": 21.4, "electronic_permittivity_tensor": [[2.52, 0, 0], [0, 2.49, 0.01], [0, 0.01, 2.53]], "born_charges_e": [{"site": "Li1", "mean": 1.1, "tensor": [[1.1, 0.02, 0], [0.02, 1.1, -0.02], [0, -0.08, 1.1]]}, {"site": "Li2", "mean": 1.04, "tensor": [[0.98, 0, 0.02], [0.03, 1.19, 0.05], [0.01, 0.08, 0.94]]}, {"site": "Ca1", "mean": 2.36, "tensor": [[2.41, -0.02, 0.03], [-0.07, 2.34, 0.07], [0.04, 0.05, 2.32]]}, {"site": "Ca2", "mean": 2.39, "tensor": [[2.46, -0.02, -0.04], [0.01, 2.33, 0.09], [-0.05, 0.06, 2.38]]}, {"site": "Si1", "mean": 3.2, "tensor": [[3.32, 0.08, 0], [0.15, 2.9, -0.34], [-0.01, 0.05, 3.37]]}, {"site": "Si2", "mean": 3.21, "tensor": [[3.23, -0.25, 0.11], [-0.05, 3.03, 0.11], [-0.12, -0.09, 3.36]]}, {"site": "Si3", "mean": 3.16, "tensor": [[3.27, -0.07, 0.01], [-0.11, 2.94, -0.24], [-0.01, 0.1, 3.26]]}, {"site": "Si4", "mean": 3.13, "tensor": [[3.18, 0.02, 0], [0, 3.24, 0.2], [0.01, -0.02, 2.97]]}, {"site": "Si5", "mean": 3.22, "tensor": [[3.23, 0.23, -0.13], [-0.02, 3.03, 0.1], [0.12, -0.08, 3.41]]}, {"site": "O1", "mean": -1.72, "tensor": [[-1.57, 0.17, 0.25], [0.17, -1.48, -0.32], [0.26, -0.3, -2.12]]}, {"site": "O2", "mean": -1.76, "tensor": [[-2.85, 0.03, 0.01], [0.01, -1.28, 0.1], [0, 0.04, -1.17]]}, {"site": "O3", "mean": -1.79, "tensor": [[-1.58, 0.01, -0.07], [0.03, -2.04, 0.38], [-0.06, 0.32, -1.74]]}, {"site": "O4", "mean": -1.78, "tensor": [[-2.06, -0.7, -0.61], [-0.58, -1.71, -0.28], [-0.56, -0.34, -1.56]]}, {"site": "O5", "mean": -1.75, "tensor": [[-1.16, 0.11, -0.39], [0.07, -1.5, 0.3], [-0.24, 0.25, -2.6]]}, {"site": "O6", "mean": -1.7, "tensor": [[-1.23, 0.04, -0.01], [0.05, -2.54, -0.33], [-0.02, -0.22, -1.35]]}, {"site": "O7", "mean": -1.8, "tensor": [[-1.74, -0.02, -0.01], [0, -2.39, -0.04], [-0.01, -0.05, -1.26]]}, {"site": "O8", "mean": -1.77, "tensor": [[-1.71, 0.01, -0.01], [-0.01, -1.67, 0.29], [-0.01, 0.43, -1.95]]}, {"site": "O9", "mean": -1.71, "tensor": [[-1.19, -0.11, 0.41], [-0.07, -1.28, 0.29], [0.27, 0.22, -2.66]]}, {"site": "O10", "mean": -1.79, "tensor": [[-1.55, -0.01, 0.06], [-0.03, -2.02, 0.26], [0.06, 0.25, -1.81]]}, {"site": "O11", "mean": -1.73, "tensor": [[-1.55, -0.17, -0.23], [-0.17, -1.47, -0.36], [-0.23, -0.33, -2.17]]}, {"site": "O12", "mean": -1.73, "tensor": [[-2.93, -0.04, 0], [-0.01, -1.06, -0.02], [-0.01, 0.01, -1.2]]}, {"site": "O13", "mean": -1.76, "tensor": [[-2.05, 0.67, 0.6], [0.55, -1.68, -0.28], [0.57, -0.33, -1.54]]}]}, "ground_state": {"method": "r²SCAN", "program": "dft", "energy_above_hull_meV_per_atom": 5, "magnetic_order": "none"}, "run_times": {"this_property": ["HSE06 single point (44 atoms, 8 k-points): 37 s on 16 vCPUs (Intel Xeon).", "HSE06 DFPT permittivity and Born charges with their ground state (44 atoms, 8 k-points, further k-points of its own for the field's response): 2.6 min on 32 vCPUs (Intel Xeon).", "Together these used 94 vCPU-minutes."]}}